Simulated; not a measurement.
{"formula": "K4BaGe3O9", "space_group": "C2", "property": "band gap under pressure", "method": {"name": "r²SCAN, from cells of slightly less and more volume with the shape and atoms relaxed, at 0 K", "program": "dft", "known_error": "In our tests of r²SCAN on nine mostly stiff crystals without moments, the gap's dE/d ln V was on average 1.0 eV from the measured one and its dE/dP 7 meV per GPa, though a soft crystal's error per GPa can be many times that."}, "notes": ["The remaining notes are on the crystal's structure and ground state.", "The gap in r²SCAN is typically 20 to 30% too narrow, by our tests."], "values": {"gap_slope_with_pressure_meV_per_GPa": 71.0, "gap_slope_with_log_volume_eV": -3.55, "least_direct_gap_slope_with_log_volume_eV": -3.97, "hydrostatic_bulk_modulus_GPa": 50.0}, "structure": {"cell": {"a": 8.369, "b": 12.365, "c": 11.375, "beta": 90.69}, "sites": [["K", "2a", 0, 0, 0], ["K", "2a", 0, 0.4043, 0], ["K", "2b", 0, 0.4289, 0.5], ["K", "2b", 0, 0.9412, 0.5], ["K", "4c", 0.0535, 0.6289, 0.7549], ["K", "4c", 0.2256, 0.9272, 0.7504], ["Ba", "4c", 0.0087, 0.1853, 0.2741], ["Ge", "4c", 0.1976, 0.7065, 0.024], ["Ge", "4c", 0.1949, 0.6983, 0.4671], ["Ge", "4c", 0.2219, 0.8836, 0.2409], ["O", "2a", 0, 0.6511, 0], ["O", "2b", 0, 0.6463, 0.5], ["O", "4c", 0.0732, 0.4028, 0.7478], ["O", "4c", 0.1002, 0.993, 0.2608], ["O", "4c", 0.1536, 0.7791, 0.3377], ["O", "4c", 0.173, 0.8352, 0.0957], ["O", "4c", 0.2003, 0.0865, 0.5773], ["O", "4c", 0.2127, 0.1137, 0.8837], ["O", "4c", 0.2165, 0.2376, 0.1091], ["O", "4c", 0.2309, 0.2785, 0.4212]], "relaxed_in": "r²SCAN", "starting_structure": "a measured one from the Crystallography Open Database"}, "ground_state": {"method": "r²SCAN", "program": "dft", "energy_above_hull_meV_per_atom": 5, "band_gap_eV": 4.07, "magnetic_order": "none"}, "notes_on_the_results": {"notes": ["With 2% less and more volume (steps of 0.02 in ln V), and the shape and atoms relaxed, the pressure changes by +1.05 and −0.95 GPa, which is a bulk modulus of 50.0 GPa. Each 1% of volume changes a by 0.32%, b by 0.30% and c by 0.37%, and the angles too.", "The r²SCAN gap changes by +70 meV when squeezed and by −72 meV when stretched, so dE/d ln V is −3.55 eV and dE/dP is 71.0 meV per GPa.", "The least direct gap changes by +79 meV when squeezed and by −80 meV when stretched, so its dE/d ln V is −3.97 eV and its dE/dP is 79.4 meV per GPa."]}, "run_times": {"this_property": ["r²SCAN relaxation in a fixed cell, 9 runs (34 atoms, 75 k-points): from 57 s (4 steps) to 1.8 min (7 steps) on 16 vCPUs (AMD EPYC), summing to 12 min.", "r²SCAN single point with band energies, 3 runs (34 atoms, 18 k-points): from 21 s (bands at 28 k-points) to 34 s (bands at 52 k-points) on 16 vCPUs (AMD EPYC), summing to 85 s.", "Together these used 3.6 vCPU-hours."]}}